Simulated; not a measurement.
{"formula": "Ba3Co3(TeO6)(PO4)2", "space_group": "P321", "property": "refractive index and optical absorption", "method": {"name": "r²SCAN+U by independent particles, moved to HSE06's gap, without excitons, local fields, phonons or spin–orbit coupling", "program": "dft", "known_error": "We have no test on magnets, and in our tests on 54 other crystals with direct gaps over 1.2 eV, it missed the refractive index measured below the gap by 3% on average."}, "notes": ["In a magnet one shift for all transitions is crude, and those within an ion's own shell, which colour many such crystals, are missing. If p, d or f levels of Te form a band edge, spin–orbit coupling mixes them, which can brighten a weak or forbidden transition, though not one that parity forbids, and can shrink the spread between polarisations.", "The onsets share the error of HSE06's gap. In our tests on 44 magnetic insulators of 3d metals, HSE06 missed the measured gap, mostly an edge of absorption, by 0.7 eV on average, and was usually too wide.", "The remaining notes are on the crystal's structure and ground state.", "In our tests on oxides, the gap in r²SCAN with a U missed measured ones by 0.5 eV on average, and was about as often too wide as too narrow.", "r²SCAN+U can choose the wrong magnetic order, or give one to a crystal that really has none."], "caution": "Some of these results are doubtful; see the notes after them.", "structure": {"cell": {"a": 8.497, "c": 5.322}, "sites": [["Ba", "3e", 0.4363, 0, 0], ["Co", "3f", 0.7636, 0, 0.5], ["P", "2d", "1/3", "2/3", 0.5384], ["Te", "1a", 0, 0, 0], ["O", "2d", "1/3", "2/3", 0.2512], ["O", "6g", 0.0938, 0.2146, 0.2088], ["O", "6g", 0.1899, 0.7093, 0.6485]], "relaxed_in": "r²SCAN+U (U = 2.3 eV on Co)", "starting_structure": "a calculated one from the Alexandria database"}, "values": {"refractive_index_at_long_wavelengths": 1.78, "electronic_permittivity": 3.17, "refractive_index_at_589_nm": 1.81, "refractive_index_at_589_nm_by_polarisation": {"across c": 1.8, "along c": 1.83}, "birefringence_at_long_wavelengths": 0.027, "birefringence_at_589_nm": 0.031, "abbe_number": 43, "onset_of_direct_absorption_at_1_per_μm_eV": 4.77, "onset_above_band_gap_eV": 0.55, "onset_of_direct_absorption_at_10_per_μm_eV": 5.1, "direct_absorption_at_589_nm_per_μm": 0, "efficiency_of_an_ideal_solar_cell_0.5_μm_thick_by_direct_absorption_percent": 0.0}, "ground_state": {"method": "r²SCAN+U", "program": "dft", "energy_above_hull_meV_per_atom": 1, "magnetic_order": "antiferromagnetic"}, "notes_on_the_results": {"notes": ["Every transition is moved up by 0.85 eV, which makes the least direct gap 4.25 eV, as in HSE06. The band gap in HSE06 is 4.22 eV, and without phonons nothing is absorbed between the two.", "The transition across r²SCAN+U's least direct gap is forbidden or nearly so: its Kane energy 2|p|²/m is under 0.01 eV. No transition at that point up to 3.0 eV higher has a mean Kane energy of 1 eV.", "Direct absorption that is under 1 per μm, but can still matter in a thick piece, begins at the least direct gap of 4.25 eV.", "Some polarisation reaches 1 per μm at 4.58 eV, and at 4.84 eV all of them do, a spread of 0.26 eV. By axis, it is first reached at 4.74 eV across c and 4.58 eV along c. In between, the strongest absorption falls back to 0.49 per μm, at 4.66 eV.", "Up to 11 eV, the mean ε₂, smoothed, has peaks of 0.75 at 5.2 eV, 1.4 at 6.2 eV and 1.4 at 7.3 eV.", "The order of its spins splits polarisations that the given structure makes alike, so the spread of the onsets is unsure, and the birefringence may owe something to that order."]}, "run_times": {"this_property": ["HSE06 single point with band energies (46 atoms, 12 k-points, bands at 4 k-points, spin-polarised): 1.8 min on 32 vCPUs (AMD EPYC).", "r²SCAN+U single point with independent-particle optics, 2 runs (46 atoms, 72 k-points, spin-polarised): 15 min (1 k-point for the optics, 133 empty bands) and 3.4 h (200 empty bands) on 16 vCPUs (AMD EPYC).", "Together these used 60 vCPU-hours."]}}